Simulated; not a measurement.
{"material": "amorphous SiO₂/largely crystalline HfO₂ with an oxide layer of 75% Mo and 25% Ba", "family": "dipole layers between amorphous silica and largely crystalline hafnia", "design": {"dopant": "Mo", "codopant": "Ba", "share": 25}, "added_cations_1e14_per_cm2": {"Ba": 1.81, "Mo": 5.44}, "method": "Learned potentials made this structure. NEP89 quenched the two films, and PET-MAD relaxed them, and then, with every mass set to 25 u, melted the middle of the stack at 5000 K, held it at 3200 K for 4.5 ps, cooled it to 1400 K in 9 ps and then to 100 K, and relaxed it. r²SCAN at 500 eV (PAW, Γ point, dipole correction) then relaxed it for up to 12 steps, towards 0.12 eV/Å. Atoms tagged 0 stayed where the potentials put them, and those tagged 2 moved as one body. The undoped stacks' and crystalline oxides' values were calculated beforehand in the DFT code, with the same PAW files. A threshold shift is the vacuum step of a blank, which is the same stack with a layer of HfO₂, less this stack's.", "check_against_measurements": "This method missed its check: for six elements, differences between mean shifts were 0.32 V off, where 0.25 was allowed and predicting no change gives 0.44. That supports a large change's direction, and not its size. The other quantities are unchecked. No measured shift was compared for Ba. No measured shift was compared for Mo.", "limits": "There is no silicon channel, gate metal or fixed charge, and the layer was put at the interface by hand. The potentials have no explicit long-range electrostatics. PET-MAD's energies favour large dipoles more than r²SCAN's do, so it probably exaggerates differences between layers. The slab's free faces can set its gap. The melt's height is fixed by an assumed volume for each oxide, which the added thickness mostly repeats.", "note": "This is one small glass. Its step scatters from glass to glass by 0.6 to 1.2 V, depending on the layer, so only the mean of many is a prediction. A state's shares are as the DFT code divides it among the atoms, and another division would give other shares.", "zero_of_the_shifts": "The blank only adds HfO₂ to HfO₂, which should shift nothing, yet its vacuum step lies 0.26 ± 0.05 V from that of the stack with no layer, for an unknown cause. So the zero of these shifts is unsure by about that much, and those from the blank were mostly more negative than the measured ones.", "threshold_shift_of_all_cells_V": {"mean": -0.727, "standard_error": 0.089, "cells": 125, "mean_from_the_stack_with_no_layer": -0.458}, "r2SCAN": {"vacuum_step_hafnia_less_silica_eV": -0.212, "slab_gap_eV": 1.755, "highest_filled_state_shares": {"O": 0.95, "Si": 0.0, "Hf": 0.05, "Mo": 0.0, "Ba": 0.0}, "lowest_empty_state_shares": {"O": 0.35, "Si": 0.0, "Hf": 0.04, "Mo": 0.61, "Ba": 0.0}, "threshold_shift_V": -1.415, "largest_force_left_eV_per_angstrom": 0.118, "dopants": {"Ba": {"effective_coordination_number": 4.9, "oxygen_bond_angstrom": 2.683, "share_of_its_oxygens_on_Si": 0.1, "share_of_its_oxygens_on_Hf": 0.4}, "Mo": {"effective_coordination_number": 4.32, "oxygen_bond_angstrom": 1.811, "share_of_its_oxygens_on_Si": 0.04, "share_of_its_oxygens_on_Hf": 0.71}}, "Si_O_Si_bridges": 47, "oxygens_on_one_Si": 2, "O_O_bonds": 0}, "structure_from_the_learned_potentials": {"cell_angstrom": [10.5, 10.5, 31.0], "elements": "O O O Si O Si Si Si O O O O O O Si O Si Si O O O O O O Si O Si O O Si Si Si O Si O O O Si Si O O O O O O O O Si O O O Si O Si O O O O O O Si O Si O Si O Si O Si O Si O O O O O O O Hf O O O O O O Hf Hf Hf O Hf O Hf O O Hf O O O O O O O O O O Hf O O Hf O O O O Hf O Hf Hf O O O O Hf O Hf O O Hf O O O Hf Hf O O Hf Hf Hf Hf O Hf Hf O O Hf O Mo Mo Ba O O O Mo Mo O O O Mo O O O O O O Mo O O O O O O O Ba", "tags": "1010001111111110011110001100010101011111001110111010111000000010011100001121121121221222111112221212112112221122111122222121122111112122222122211111111111111111111111111111", "positions_angstrom": [[5.802, 7.862, 11.757], [4.009, 0.845, 5.989], [1.165, 1.541, 12.847], [4.506, 9.771, 6.104], [3.148, 3.468, 6.457], [2.521, 4.906, 7.053], [3.273, 5.056, 10.015], [9.098, 2.961, 9.484], [5.391, 0.693, 18.636], [9.68, 5.495, 10.903], [9.11, 2.185, 12.823], [10.465, 8.979, 12.482], [3.91, 3.652, 10.425], [8.56, 7.129, 12.511], [5.266, 1.41, 12.337], [4.399, 2.02, 8.35], [7.486, 9.611, 6.296], [4.03, 2.141, 9.923], [9.693, 5.393, 16.165], [2.69, 1.411, 10.518], [7.833, 9.605, 12.119], [7.993, 0.663, 6.154], [10.472, 0.589, 6.539], [8.596, 8.468, 5.881], [6.299, 9.386, 11.629], [7.006, 5.877, 10.651], [9.773, 7.464, 6.437], [3.448, 8.718, 5.393], [9.188, 4.302, 8.567], [2.461, 0.973, 12.078], [3.411, 1.947, 7.052], [8.271, 5.772, 11.66], [0.634, 7.739, 5.548], [0.092, 2.645, 13.293], [2.069, 1.305, 7.71], [2.397, 9.871, 12.064], [2.004, 7.327, 12.736], [9.036, 8.562, 11.873], [0.413, 4.46, 11.068], [7.91, 2.889, 10.596], [2.666, 6.396, 6.345], [0.243, 10.16, 8.934], [9.136, 8.45, 10.257], [6.468, 2.334, 12.886], [0.546, 4.08, 12.653], [9.349, 5.873, 6.364], [6.004, 9.764, 10.077], [1.484, 8.521, 11.881], [1.224, 8.178, 10.283], [8.902, 1.745, 8.433], [5.293, 1.587, 10.745], [9.834, 4.478, 7.078], [4.229, 6.116, 10.739], [7.823, 2.967, 12.232], [0.014, 3.056, 10.312], [1.863, 9.152, 7.233], [10.144, 7.732, 8.014], [6.03, 9.548, 5.523], [9.42, 3.087, 6.273], [0.948, 4.583, 7.227], [9.185, 1.55, 6.832], [3.348, 5.159, 8.41], [5.668, 6.788, 10.541], [7.209, 9.273, 7.859], [2.166, 7.961, 6.119], [3.757, 1.599, 12.921], [10.466, 8.603, 9.342], [7.941, 4.531, 12.638], [1.078, 0.036, 7.595], [4.611, 9.432, 7.702], [5.838, 8.989, 8.657], [5.655, 7.423, 9.045], [3.219, 0.654, 21.957], [8.769, 5.628, 19.895], [1.729, 4.238, 25.554], [2.312, 5.909, 16.883], [6.051, 6.043, 19.917], [4.168, 0.729, 25.604], [10.035, 0.823, 20.14], [5.898, 4.259, 21.911], [1.764, 2.492, 23.598], [0.651, 5.576, 19.959], [1.728, 0.738, 25.551], [6.98, 7.733, 25.555], [3.064, 7.84, 21.705], [5.605, 4.232, 24.081], [0.357, 4.235, 24.079], [8.273, 5.981, 25.179], [0.53, 4.312, 22.009], [7.25, 2.383, 21.543], [5.881, 7.676, 21.984], [2.07, 5.978, 21.505], [1.44, 7.753, 18.816], [4.17, 4.231, 25.605], [5.605, 0.73, 24.082], [9.418, 0.734, 25.607], [8.821, 8.044, 18.401], [1.766, 9.483, 23.597], [1.786, 0.71, 19.852], [9.421, 4.233, 25.605], [0.561, 7.401, 21.867], [0.563, 2.846, 19.995], [9.736, 2.486, 23.789], [8.002, 0.187, 19.424], [8.512, 4.21, 21.87], [8.272, 9.481, 25.18], [9.742, 9.486, 23.791], [4.488, 2.481, 23.791], [7.286, 9.65, 21.33], [6.263, 2.915, 19.776], [7.015, 5.984, 23.596], [9.74, 5.984, 23.786], [6.039, 0.726, 21.851], [4.655, 4.264, 20.199], [6.31, 8.733, 19.71], [7.316, 6.032, 21.502], [8.27, 2.483, 25.182], [4.49, 9.48, 23.789], [7.016, 9.478, 23.598], [6.98, 4.235, 25.552], [1.73, 7.732, 25.548], [7.301, 1.807, 18.41], [1.766, 5.98, 23.593], [10.09, 7.48, 20.043], [2.621, 8.505, 16.349], [4.49, 5.981, 23.789], [0.354, 0.737, 24.081], [4.597, 7.516, 18.115], [0.62, 0.885, 21.981], [3.49, 6.019, 20.005], [2.004, 9.651, 21.424], [2.197, 2.239, 21.462], [9.422, 7.731, 25.601], [8.722, 2.632, 19.985], [0.357, 7.732, 24.077], [5.608, 7.73, 24.082], [3.021, 5.98, 25.177], [3.02, 2.483, 25.18], [4.17, 7.73, 25.605], [6.814, 7.403, 18.2], [3.021, 9.48, 25.179], [7.014, 2.482, 23.599], [6.977, 0.732, 25.552], [4.615, 7.718, 20.366], [8.819, 3.017, 17.513], [3.62, 0.707, 19.02], [8.836, 9.651, 17.196], [0.784, 7.072, 14.81], [7.799, 0.593, 16.696], [10.467, 2.881, 14.905], [6.044, 2.545, 16.845], [9.153, 3.774, 15.94], [9.894, 4.204, 20.558], [6.959, 8.727, 16.796], [4.481, 4.415, 18.077], [3.562, 9.463, 19.81], [5.582, 4.308, 16.702], [3.109, 4.126, 21.604], [3.626, 2.433, 19.798], [9.638, 9.058, 15.804], [4.688, 4.613, 15.3], [3.094, 0.69, 17.395], [0.06, 9.401, 20.434], [2.766, 7.366, 17.657], [10.093, 0.092, 18.039], [5.529, 10.34, 12.699], [6.765, 5.643, 17.125], [1.739, 5.13, 10.491], [8.394, 7.788, 21.271], [8.577, 0.727, 21.711], [7.628, 3.845, 15.174], [5.289, 10.463, 15.917]]}, "structure_after_r2SCAN": {"cell_angstrom": [10.5, 10.5, 31.0], "elements": "O O O Si O Si Si Si O O O O O O Si O Si Si O O O O O O Si O Si O O Si Si Si O Si O O O Si Si O O O O O O O O Si O O O Si O Si O O O O O O Si O Si O Si O Si O Si O Si O O O O O O O Hf O O O O O O Hf Hf Hf O Hf O Hf O O Hf O O O O O O O O O O Hf O O Hf O O O O Hf O Hf Hf O O O O Hf O Hf O O Hf O O O Hf Hf O O Hf Hf Hf Hf O Hf Hf O O Hf O Mo Mo Ba O O O Mo Mo O O O Mo O O O O O O Mo O O O O O O O Ba", "tags": "1010001111111110011110001100010101011111001110111010111000000010011100001121121121221222111112221212112112221122111122222121122111112122222122211111111111111111111111111111", "positions_angstrom": [[5.763, 7.837, 11.717], [4.009, 0.845, 5.989], [1.144, 1.345, 12.544], [4.506, 9.771, 6.104], [3.148, 3.468, 6.457], [2.521, 4.906, 7.053], [3.23, 4.981, 10.007], [9.117, 2.96, 9.488], [5.953, -0.222, 18.737], [9.684, 5.421, 10.995], [9.156, 2.158, 12.807], [10.448, 8.968, 12.452], [3.558, 3.472, 10.404], [8.519, 7.11, 12.514], [5.276, 1.403, 12.346], [4.399, 2.02, 8.35], [7.486, 9.611, 6.296], [4.016, 2.021, 9.917], [10.151, 4.752, 16.415], [2.844, 1.013, 10.43], [7.814, 9.56, 12.101], [7.993, 0.663, 6.154], [10.472, 0.589, 6.539], [8.596, 8.468, 5.881], [6.283, 9.361, 11.601], [7.049, 5.859, 10.643], [9.773, 7.464, 6.437], [3.448, 8.718, 5.393], [9.188, 4.302, 8.567], [2.532, 0.74, 12.012], [3.411, 1.947, 7.052], [8.267, 5.731, 11.71], [0.634, 7.739, 5.548], [0.199, 2.457, 13.18], [2.069, 1.305, 7.71], [2.477, 9.646, 12.189], [1.856, 7.113, 12.716], [9.028, 8.523, 11.867], [0.45, 4.426, 11.082], [7.955, 2.906, 10.625], [2.666, 6.396, 6.345], [0.243, 10.16, 8.934], [9.126, 8.416, 10.248], [6.506, 2.282, 12.908], [0.657, 3.946, 12.642], [9.349, 5.873, 6.364], [5.979, 9.781, 10.064], [1.435, 8.397, 11.931], [1.218, 8.164, 10.295], [8.902, 1.745, 8.433], [5.344, 1.697, 10.762], [9.834, 4.478, 7.078], [4.325, 5.912, 10.728], [7.848, 2.942, 12.27], [0.06, 3.048, 10.272], [1.863, 9.152, 7.233], [10.144, 7.732, 8.014], [6.03, 9.548, 5.523], [9.42, 3.087, 6.273], [0.948, 4.583, 7.227], [9.185, 1.55, 6.832], [3.348, 5.159, 8.41], [5.69, 6.731, 10.518], [7.209, 9.273, 7.859], [2.166, 7.961, 6.119], [3.731, 1.533, 12.848], [10.467, 8.598, 9.353], [7.906, 4.507, 12.704], [1.078, 0.036, 7.595], [4.611, 9.432, 7.702], [5.838, 8.989, 8.657], [5.655, 7.423, 9.045], [3.824, -0.307, 22.066], [9.347, 4.692, 20.058], [2.355, 3.264, 25.702], [2.897, 5.036, 16.977], [6.636, 5.107, 20.06], [4.794, -0.245, 25.752], [10.634, -0.12, 20.281], [6.527, 3.303, 22.047], [2.39, 1.517, 23.746], [1.24, 4.612, 20.119], [2.354, -0.236, 25.699], [7.607, 6.758, 25.703], [3.659, 6.888, 21.861], [6.232, 3.258, 24.229], [0.983, 3.26, 24.227], [8.9, 5.007, 25.327], [1.16, 3.328, 22.153], [7.843, 1.413, 21.678], [6.476, 6.685, 22.131], [2.671, 5.01, 21.656], [2.02, 6.807, 18.959], [4.797, 3.257, 25.753], [6.231, -0.244, 24.23], [10.044, -0.24, 25.755], [9.416, 7.135, 18.562], [2.392, 8.508, 23.745], [2.369, -0.244, 19.979], [10.047, 3.259, 25.752], [1.163, 6.447, 22.01], [1.161, 1.882, 20.163], [10.363, 1.512, 23.937], [8.551, -0.726, 19.565], [9.142, 3.229, 22.007], [8.898, 8.507, 25.328], [10.368, 8.512, 23.939], [5.115, 1.507, 23.939], [7.892, 8.711, 21.461], [6.839, 1.955, 19.918], [7.642, 5.009, 23.744], [10.366, 5.009, 23.933], [6.646, -0.232, 22.0], [5.249, 3.303, 20.349], [6.878, 7.799, 19.869], [7.898, 5.086, 21.647], [8.897, 1.509, 25.33], [5.116, 8.506, 23.937], [7.643, 8.503, 23.746], [7.606, 3.261, 25.7], [2.356, 6.758, 25.696], [7.89, 0.9, 18.525], [2.393, 5.006, 23.74], [10.677, 6.528, 20.201], [3.216, 7.625, 16.487], [5.117, 5.006, 23.936], [0.981, -0.238, 24.229], [5.168, 6.576, 18.256], [1.23, -0.088, 22.124], [4.085, 5.064, 20.168], [2.597, 8.697, 21.574], [2.785, 1.292, 21.616], [10.048, 6.757, 25.749], [9.311, 1.687, 20.076], [0.984, 6.758, 24.224], [6.235, 6.756, 24.23], [3.648, 5.006, 25.325], [3.646, 1.508, 25.328], [4.796, 6.756, 25.753], [7.433, 6.483, 18.384], [3.648, 8.505, 25.327], [7.64, 1.507, 23.747], [7.604, -0.243, 25.7], [5.194, 6.765, 20.524], [9.337, 2.201, 17.547], [4.185, -0.238, 19.164], [9.398, 8.726, 17.339], [1.398, 6.241, 14.927], [8.366, -0.326, 16.84], [10.808, 2.476, 14.808], [6.635, 1.67, 16.948], [9.584, 3.159, 16.074], [10.488, 3.247, 20.707], [7.54, 7.81, 16.979], [5.025, 3.466, 18.232], [4.145, 8.51, 19.924], [6.11, 3.417, 16.842], [3.73, 3.17, 21.762], [4.211, 1.478, 19.95], [10.201, 8.118, 15.95], [5.179, 3.737, 15.464], [3.647, -0.243, 17.541], [0.654, 8.45, 20.568], [3.351, 6.472, 17.794], [10.656, -0.834, 18.188], [5.524, 10.321, 12.654], [7.281, 4.752, 17.302], [1.707, 5.207, 10.478], [8.978, 6.852, 21.414], [9.188, -0.22, 21.846], [8.067, 3.259, 15.287], [5.832, 9.535, 16.127]]}, "run_times": ["melt and quench of 2 cells with the learned potential PET-MAD, 64 runs (172 atoms): 2,215 to 5,011 s each on 4 vCPUs (AMD EPYC, Intel Xeon).", "r²SCAN relaxation, 128 runs (172 atoms): 112 to 2,247 s each on 16 vCPUs (AMD EPYC, Intel Xeon).", "HSE06 single point, 4 runs (172 atoms): 556 to 752 s each on 16 vCPUs (AMD EPYC, Intel Xeon)."]}